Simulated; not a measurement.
{"formula": "EuIrSn2", "space_group": "Cmcm", "property": "plasma frequency and Fermi velocity", "method": {"name": "r²SCAN", "program": "The DFT code and BoltzTraP2 26.3.1", "known_error": "In our tests on 28 metals, its plasma frequencies missed the measured ones by 13% in the median and were mostly too high, most of all in the magnets Fe and FeSn, at 1.7 and 2.6 times the measured."}, "notes": ["BoltzTraP2 interpolated the bands from 1755 irreducible k-points. The sums over the Fermi surface are at 300 K, without spin–orbit coupling. The plasma frequency is Drude's, unscreened. All electrons are taken to have one mean free path λ, which isn't calculated. Correlations that make electrons heavier are left out.", "These are the figures of the magnetic order that is given, and can change much with that order.", "The remaining notes are on the crystal's structure and ground state.", "r²SCAN puts Eu's filled 4f levels too high, which narrows the gap of a compound of divalent Eu or closes it, and its volume can be 5% too small.", "r²SCAN can choose the wrong magnetic order in a metal."], "caution": "The crystal's structure or ground state is in some doubt; see the notes after the results.", "values": {"plasma_frequency_eV": 2.89, "rms_fermi_velocity_1e5_m_per_s": 3.85, "resistivity_times_mean_free_path_1e-16_ohm_m2": 24.3, "lowest_plasma_frequency_eV": 2.01, "highest_plasma_frequency_eV": 3.8, "resistivity_times_mean_free_path_along_best_axis_1e-16_ohm_m2": 14.3, "resistivity_times_mean_free_path_along_worst_axis_1e-16_ohm_m2": 48.9}, "structure": {"cell": {"a": 4.382, "b": 11.238, "c": 7.523}, "sites": [["Eu", "4c", 0, 0.065, 0.25], ["Ir", "4c", 0, 0.7884, 0.25], ["Sn", "8f", 0, 0.3513, 0.0481]], "relaxed_in": "r²SCAN", "starting_structure": "a calculated one from the Materials Project"}, "ground_state": {"method": "r²SCAN", "program": "dft", "energy_above_hull_meV_per_atom": 0, "magnetic_order": "antiferromagnetic", "kind_of_order_is_decided_in_this_method": false}, "notes_on_the_results": {"notes": ["The plasma frequency is 3.80 eV along a, 2.55 along c and 2.01 along b, with a root mean square of 2.89. On their own k-mesh, these sums have 0.50 states per eV and atom at the Fermi level.", "The resistivity times λ is 14.3 × 10⁻¹⁶ Ω m² along a, 30.3 along c and 48.9 along b, with a harmonic mean of 24.3.", "The remaining notes are on the crystal's structure and ground state.", "The magnetic order is undecided, since the lowest states are too close to rank with confidence.", "Spin–orbit coupling takes the ground state's density of states at the Fermi level from 0.54 to 0.75 per eV per atom. So large a change may come from a sharp peak, and is then unreliable."]}, "run_times": {"this_property": ["r²SCAN single point with band energies, 14 runs (16 atoms, 270 k-points, spin-polarised): from 24 s (bands at 46 k-points) to 1.8 min (bands at 320 k-points) on 16 vCPUs (AMD EPYC), summing to 17 min.", "BoltzTraP2, band interpolation and Boltzmann transport, 5 runs (16 atoms, 48 bands): from 8 s (46 irreducible k-points) to 40 s (1,755 irreducible k-points) on 4 vCPUs (AMD EPYC), summing to 83 s.", "Together these used 4.8 vCPU-hours."]}}